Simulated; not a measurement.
{"property": "core-level binding energies and their shifts (XPS)", "surface": "bare β-Si₃N₄(10-10)", "species": "ZnEt2 (diethylzinc), adsorbed whole. Its Zn is bonded to 2 N of the surface; 1 of its H is bonded to 1 Si of the surface.", "structure_from": "r²SCAN+rVV10 in our DFT code relaxed it, after a search with a learned potential. It's the lowest structure found in which the adsorbate stays whole, but the search also met a lower product of a reaction. In that functional it lies at -1.69 eV from the clean slab and the free adsorbate.", "slab": "The slab was cut from the bulk crystal, with six planes of Si. Its lowest layers are held at the bulk's places, and their cut bonds are capped with H. Its top was annealed with the learned potential PET-MAD-S 1.6, and r²SCAN+rVV10 then chose among several forms. Here its cell has 36 Si, 48 N, 22 H, Zn and 4 C in all, on 1.32 nm², which makes 0.76 of the added species per nm². This is the cleaved face, on which half of the threefold Si atoms have sunk towards a fourth N. It has states in the gap.", "definition": "A binding energy is the energy that takes one electron out of that atom's core shell, with the other electrons relaxed and the nuclei held, as in the main line of an X-ray photoelectron spectrum (XPS). It counts from the clean face's vacuum level, with the substrate's own lines held where they are on the clean face, as spectra are aligned in practice. A measured spectrum counts from the sample's Fermi level, and so lies several eV lower, so it's the distances between the lines here, the substrate's included, that compare with one. A shift is this line less the other, so that a positive one is a higher binding energy. Its initial-state part is the change in the depth of the shell's Kohn–Sham level without a hole, and its final-state part is the rest, which is negative where the hole is better screened. Satellites, multiplets and vibrations are left out.", "method": "Plane-wave PAW DFT in VASP 6.6.1, in r²SCAN, HSE06 and PBEsol, all on that one structure, with a cutoff of 450 eV, real-space projectors, Gaussian smearing of 0.05 eV, the Γ point, and the Coulomb kernel cut off across the vacuum. The PAW files are Si_GW, N_GW, H, Zn and C. Each energy is the difference of two self-consistent total energies, with and without the hole (ΔSCF). The hole is spherical and has no spin, and the rest of the core is frozen. The runs have no spin. The electron leaves the slab. Our own classical correction turns the thin slab, with a hole in every cell, into a thick solid with one hole. It treats the hole as a charge in a layered dielectric (after Komsa and Pasquarello, Phys. Rev. Lett. 110, 095505, 2013), whose permittivity is the slab's own answer to a field in r²SCAN. With a hole the bands' fillings are held, with few or no empty bands, so VASP's warnings of too few bands and of their order are expected. The energy is minimised until a step gains under 3 meV, or for at most 16 steps (twice, if those still gain over 30), in PBEsol from the ground state's orbitals, and then in each other functional from the last one's. That aims at the state which grows out of the ground state, though where the hole pulls an empty level down, electrons can drift into it. Charges are Bader's, from critic2, and count the hole's own. They're only a rough guide to a shift, since a hole makes its atom's basin swell, and the border between two atoms of one element moves easily. So a species' gain of Bader electrons overstates what the hole draws from the slab, most of all where its atom is bonded to the surface. A bond here is a distance within about 0.4 Å of the sum of two covalent radii.", "scale": "The calculation gives only differences, so each functional is made to match one measured line of each element, which no shift depends on: Zn 2p3/2 at 1021.8 eV from the Fermi level in zinc (as given by the X-Ray Data Booklet), with HSE06 made to match r²SCAN on ZnMe2 gas instead; C 1s at 290.84 eV in CH4 gas (as given by Wang and Chong, 2025); N 1s at 405.52 eV in NH3 gas (as given by Jana and Herbert, 2023); Si 2p3/2 at 107.1 eV in SiH4 gas (our estimate from the 107.3 eV that Ozaki et al., 2016 give for Si 2p, which we take for the doublet's centre). ", "known_errors": "Our lab check was on OH, water and small molecules on oxides, half of them on TiO₂. r²SCAN missed 14 measured shifts between two lines of one element in one sample by 0.30 eV on average, or 11% of their mean size (HSE06 by 0.31 eV and PBEsol by 0.29 eV), and by 1.1 at most, and had the right sign in 14 of the 14 of 0.2 eV or more. It missed 4 distances between lines of unlike elements by 0.34 eV on average, or 0.16% (HSE06 by 0.26 eV and PBEsol by 0.53 eV), and by 0.5 at most. That met our own marks. It had no case like this one, with such a species on this sort of substrate, so these values' errors may be larger. The scale of Zn is set in a metallic crystal, and carries over to other materials less well. On such scales r²SCAN's binding energies of gases were off from measurements by -0.1 to +0.1 eV for Sn, -1.2 to -0.3 eV for Ti, -1.1 to -0.3 eV for Cr, +0.3 to +0.4 eV for Fe and +0.2 to +0.9 eV for Co (at most 0.3%), and no other element was tested. A distance between such a line and another element's has that error too, and shifts between like compounds should be surer. On the molecules by which we chose the PAW files, r²SCAN's shifts differed on average from those of all-electron PySCF, whose whole core relaxes, by 0.14 eV for Zn (6%; 3 molecules; 0.29 eV in the final-state part alone), 0.05 eV for C (1%; 10 molecules; 0.03 eV in the final-state part alone), 0.04 eV for N (1%; 8 molecules; 0.02 eV in the final-state part alone) and 0.18 eV for Si (7%; 6 molecules; 0.11 eV in the final-state part alone). In tests on a few insulators and semiconductors, a line moved by 0.03 eV on average and 0.16 at most with the holes twice as far apart, at the same coverage (21 holes, in PBEsol); by 0.03 eV on average and 0.10 at most with a thicker slab (9 holes, in PBEsol); by 0.01 eV on average and 0.08 at most with a finer k-mesh (15 holes, in PBEsol); by 0.03 eV on average and 0.13 at most with a cutoff of 600 eV and exact projectors (9 holes, in r²SCAN). Between our thin slabs of one compound, the distance of the substrate's own lines from each other varies by up to about 0.4 eV (0.7 in SrTiO₃). No shift of a surface species from a free molecule was checked against measurements, and such a one also has the error of the face's vacuum level. The lines are for this coverage, and include the field of the species in the other cells. In three PBEsol tests outside metals, a quarter of the coverage moved a line by 0.14 to 0.37 eV, or 14 to 27% of the species' change to the vacuum level. A line also depends on its structure: bonds 0.02 Å shorter moved one molecule's Hf 4f by 0.22 eV.", "substrate": {"about": "Its own lines are of a hole on one atom near the clean slab's middle, which is only 2 Å under its outermost atoms, moved by their initial-state shifts to the mean of that element's atoms there.", "binding_energy_eV": {"Si 2p3/2": {"r²SCAN": 107.39, "HSE06": 107.44, "PBEsol": 107.27}, "N 1s": {"r²SCAN": 403.51, "HSE06": 403.59, "PBEsol": 403.66}}, "standard_deviation_of_those_atoms'_levels_in_r²SCAN_eV": {"Si": 0.34, "N": 0.62}, "electronic_permittivity_in_the_slab's_middle_in_r²SCAN": 4.0, "change_of_the_vacuum_level_from_the_clean_face's_in_r²SCAN_eV": -0.05}, "lines": [{"line": "Zn 2p3/2", "atom": "Zn1", "which_is": "Zn in ZnEt2, bonded to 2 C, and to 2 N of the surface", "atoms_like_it_with_itself": 1, "bond_lengths_ang": {"C": [1.99, 2.07], "surface N": [2.14, 2.16]}, "height_over_the_clean_face's_outermost_heavy_atom_ang": 1.6, "binding_energy_eV": {"r²SCAN": 1025.68, "HSE06": 1025.63, "PBEsol": 1025.71}, "shifts": [{"from": "free ZnEt2's Zn bonded to 2 C", "eV": {"r²SCAN": -2.74, "HSE06": -2.78, "PBEsol": -2.66}, "initial-state_part_in_r²SCAN_eV": -1.11, "final-state_part_in_r²SCAN_eV": -1.63}], "in_r²SCAN": {"bader_charge_without_and_with_the_hole_e": [0.97, 1.52], "species'_gain_of_bader_electrons_with_the_hole": 0.26, "correction_for_the_hole's_images_already_included_eV": 2.19}}, {"line": "C 1s", "atom": "C2", "which_is": "C in ZnEt2, bonded to 2 H, C and Zn", "atoms_like_it_with_itself": 1, "bond_lengths_ang": {"H": [1.09, 1.1], "C": [1.53], "Zn": [1.99]}, "height_over_the_clean_face's_outermost_heavy_atom_ang": 2.9, "binding_energy_eV": {"r²SCAN": 287.82, "HSE06": 287.75, "PBEsol": 288.02}, "shifts": [{"from": "free ZnEt2's C bonded to 2 H, C and Zn", "eV": {"r²SCAN": -1.64, "HSE06": -1.72, "PBEsol": -1.6}, "initial-state_part_in_r²SCAN_eV": -0.27, "final-state_part_in_r²SCAN_eV": -1.37}], "in_r²SCAN": {"bader_charge_without_and_with_the_hole_e": [-0.23, -1.13], "species'_gain_of_bader_electrons_with_the_hole": 0.2, "correction_for_the_hole's_images_already_included_eV": 2.38}}, {"line": "C 1s", "atom": "C3", "which_is": "C in ZnEt2, bonded to 2 H, C and Zn", "atoms_like_it_with_itself": 1, "bond_lengths_ang": {"H": [1.1, 1.26], "C": [1.52], "Zn": [2.07]}, "height_over_the_clean_face's_outermost_heavy_atom_ang": 2.5, "binding_energy_eV": {"r²SCAN": 289.41, "HSE06": 289.69, "PBEsol": 289.48}, "shifts": [{"from": "free ZnEt2's C bonded to 2 H, C and Zn", "eV": {"r²SCAN": -0.04, "HSE06": 0.23, "PBEsol": -0.13}, "initial-state_part_in_r²SCAN_eV": 1.78, "final-state_part_in_r²SCAN_eV": -1.82}], "in_r²SCAN": {"bader_charge_without_and_with_the_hole_e": [-0.26, -0.99], "species'_gain_of_bader_electrons_with_the_hole": 0.21, "correction_for_the_hole's_images_already_included_eV": 2.28}}, {"line": "C 1s", "atom": "C4", "which_is": "C in ZnEt2, bonded to 3 H and C", "atoms_like_it_with_itself": 1, "bond_lengths_ang": {"H": [1.09, 1.09, 1.1], "C": [1.53]}, "height_over_the_clean_face's_outermost_heavy_atom_ang": 3.2, "binding_energy_eV": {"r²SCAN": 289.1, "HSE06": 289.05, "PBEsol": 289.17}, "shifts": [{"from": "free ZnEt2's C bonded to 3 H and C", "eV": {"r²SCAN": -1.27, "HSE06": -1.32, "PBEsol": -1.24}, "initial-state_part_in_r²SCAN_eV": -0.11, "final-state_part_in_r²SCAN_eV": -1.16}], "in_r²SCAN": {"bader_charge_without_and_with_the_hole_e": [0.03, -1.08], "species'_gain_of_bader_electrons_with_the_hole": 0.15, "correction_for_the_hole's_images_already_included_eV": 2.45}}, {"line": "C 1s", "atom": "C5", "which_is": "C in ZnEt2, bonded to 3 H and C", "atoms_like_it_with_itself": 1, "bond_lengths_ang": {"H": [1.09, 1.09, 1.09], "C": [1.52]}, "height_over_the_clean_face's_outermost_heavy_atom_ang": 3.0, "binding_energy_eV": {"r²SCAN": 289.93, "HSE06": 289.97, "PBEsol": 289.91}, "shifts": [{"from": "free ZnEt2's C bonded to 3 H and C", "eV": {"r²SCAN": -0.44, "HSE06": -0.4, "PBEsol": -0.5}, "initial-state_part_in_r²SCAN_eV": 0.79, "final-state_part_in_r²SCAN_eV": -1.23}], "in_r²SCAN": {"bader_charge_without_and_with_the_hole_e": [0.01, -1.1], "species'_gain_of_bader_electrons_with_the_hole": 0.15, "correction_for_the_hole's_images_already_included_eV": 2.4}}, {"line": "N 1s", "atom": "N6", "which_is": "surface N bonded to 2 Si, and to Zn of the species", "atoms_like_it_with_itself": 2, "bond_lengths_ang": {"Si": [1.64, 1.65], "species Zn": [2.16]}, "height_over_the_clean_face's_outermost_heavy_atom_ang": 0.0, "binding_energy_eV": {"r²SCAN": 401.48, "HSE06": 401.52, "PBEsol": 401.72}, "shifts": [{"from": "the substrate's own line", "eV": {"r²SCAN": -2.04, "HSE06": -2.07, "PBEsol": -1.94}, "initial-state_part_in_r²SCAN_eV": -1.89, "final-state_part_in_r²SCAN_eV": -0.15}], "in_r²SCAN": {"bader_charge_without_and_with_the_hole_e": [-2.16, -1.64], "range_of_the_like_atoms'_initial-state_shifts_from_this_one_eV": [0.0, 0.11], "correction_for_the_hole's_images_already_included_eV": 1.99}}, {"line": "Si 2p3/2", "atom": "Si7", "which_is": "surface Si bonded to 3 N and H", "atoms_like_it_with_itself": 1, "bond_lengths_ang": {"N": [1.67, 1.69, 1.69], "H": [1.68]}, "height_over_the_clean_face's_outermost_heavy_atom_ang": 0.3, "binding_energy_eV": {"r²SCAN": 107.28, "HSE06": 107.53, "PBEsol": 107.15}, "shifts": [{"from": "the substrate's own line", "eV": {"r²SCAN": -0.1, "HSE06": 0.09, "PBEsol": -0.12}, "initial-state_part_in_r²SCAN_eV": 0.38, "final-state_part_in_r²SCAN_eV": -0.48}], "in_r²SCAN": {"bader_charge_without_and_with_the_hole_e": [2.94, 2.59], "correction_for_the_hole's_images_already_included_eV": 2.12}}], "agreement_of_the_functionals": {"shifts_whose_sign_they_agree_on": 5, "shifts_whose_sign_they_disagree_on": 1, "other_shifts_within_0.1_eV_of_zero_in_one_or_more": 1, "their_mean_span": "0.16 eV, or 14% of the shifts' mean size"}, "clean_face's_top_atoms'_binding_energies_in_r²SCAN_eV": ["N bonded to 2 Si, 0.0 Å deep: 400.91", "Si bonded to 3 N, 0.1 Å deep: 108.28", "N bonded to 3 Si, 0.4 Å deep: 403.96", "Si bonded to 4 N, 0.7 Å deep: 106.92", "Si bonded to 4 N, 0.6 Å deep: 108.38", "N bonded to 4 Si, 1.9 Å deep: 404.13"], "structure": {"about": "In Å, with z along the outward normal. The atoms with lines are numbered, and the rest of the species and the slab's nearest atoms follow.", "cell_ang": [[11.558, 0.0, 0.0], [-1.572, 11.451, 0.0], [0.0, 0.0, 21.0]], "atoms": ["Zn1 0.00 0.00 0.00", "C2 -1.20 -0.99 1.24", "C3 1.09 1.54 0.84", "C4 -2.45 -0.19 1.61", "C5 0.21 2.64 1.40", "N6 -1.17 0.79 -1.63", "Si7 2.41 2.76 -1.33", "H 0.74 3.46 1.89", "H -0.47 3.05 0.65", "H -0.42 2.17 2.16", "H 1.80 1.22 1.62", "H 1.97 2.16 0.17", "H -2.93 0.25 0.72", "H -3.20 -0.78 2.14", "H -2.21 0.66 2.26", "H -0.67 -1.29 2.15", "H -1.48 -1.93 0.75", "Si -2.11 -0.13 -2.61", "Si -0.26 1.92 -2.40", "N 1.45 1.68 -2.17", "N 1.93 4.36 -1.60", "N 4.06 2.50 -1.61", "N 0.93 -1.05 -1.61", "N -0.46 1.70 -4.11", "N 10.69 -3.24 -1.64", "N 8.47 -1.30 -1.64", "N -0.71 3.61 -2.16", "N 8.18 2.66 -1.62", "N -3.34 0.57 -3.63", "Si 1.92 0.02 -2.39", "N -1.33 -1.53 -3.52", "Si 4.76 1.08 -2.16", "Si 0.42 4.86 -2.16", "Si 2.95 5.46 -2.57", "Si 5.02 3.66 -2.58", "Si 9.14 -2.77 -2.14", "N 3.84 4.39 -3.65", "Si 6.84 -0.98 -1.67", "N 3.66 -0.20 -2.15", "Si 0.16 -2.11 -2.60", "N 6.30 0.57 -1.63"]}, "run_times": ["the ground state of a slab in VASP, in PBEsol and then r²SCAN and then HSE06, with its answer to a field (111 atoms): 619 s on 16 vCPUs (AMD EPYC).", "a core hole of a slab in VASP, in PBEsol and then r²SCAN and then HSE06, 7 runs (111 atoms): 331 to 525 s each on 16 vCPUs (AMD EPYC, Intel Xeon)."]}